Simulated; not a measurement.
{"reaction": "[Cu(SO₄)(H₂O)₅] + SO₄²⁻ ⇌ [Cu(SO₄)₂(H₂O)₄]²⁻ + H₂O", "what": "Binding of SO₄²⁻, to give Cu(II) with 2 × sulfate, at a net charge of −2", "ligand": {"name": "sulfate", "as_a_neutral_molecule": "H₂SO₄", "SMILES_without_its_movable_protons,_and_with_its_donors_numbered": "[O-:1]S([O-:2])(=[O:3])=[O:4]"}, "about": "An equilibrium in water at 25 °C and infinite dilution, of the sort that decides what wet etches, cleans and polishes dissolve and keep in solution. A complex here has one central atom, and is given in its lowest form found, with whatever number of bound waters that has. Ions and ligands are crossed to fill series, so many of these species would really precipitate, polymerise or react further, or form too slowly to be seen, and none of that is considered.", "series": ["Binding of SO₄²⁻, to give M(II) with 2 × sulfate, at a net charge of −2", "Binding of L, with a charge of −2, to give Cu(II) with 2 × L, at a net charge of −2", "Binding of SO₄²⁻, to give Cu(II) with n × sulfate, at a net charge of +2 − 2n"], "method": {"solvent": "There are two models of the water, both inside a continuum. The fuller one gives each solute 12 explicit outer waters, beyond any that are bound to its centre. The other has no outer waters. The continuum has no hydrogen bonds, and hydrates small or highly charged ions too weakly, so without outer waters a reaction that neutralises charge is often too favourable by many powers of ten.", "structures": "The learned potential OrbMol-v2, with a cheap continuum and corrections from DFT, searched the number of bound waters, the donors, the protons' places, the shape and the conformation. The lowest forms were then relaxed in B3LYP-D4 by PySCF, in C-PCM water with SMD's radii, with def2-SVP on H to F, def2-TZVP on heavier atoms (less the main groups' f functions), and diffuse functions on N, chalcogens and halogens. They were ranked by their free energy in ωB97M-V, the main method, less 8 kJ/mol for each bound water, which is our estimate of its gain from outer waters. The lowest was given outer waters, as were any close second and any likely form with one or two more bound waters, which may last only among outer ones. The lowest of those was then taken, by that method and the potential's vibrations, or by DFT's own where those were in doubt. It's used in every method. The model with no outer waters uses the form from which that cluster was begun, which needn't be its own lowest. Except under its clusters, a species is described below as it is with no outer waters.", "outer_waters": "The learned potential searched about 250 arrangements of the outer waters on that form, and B3LYP-D4 relaxed the whole of the likeliest cluster in which the solute keeps its protons and ligands. Its vibrations are from one-sided differences of DFT's forces, less the potential's estimate of their anharmonic error. A solute X has the chemical potential of X(H₂O)₁₂, less that of (H₂O)₁₂ at a twelfth of the liquid's concentration. One minimum so stands for the liquid's many arrangements. Bound waters may come off as it relaxes, which leaves more than 12 outer ones, and those further ones are subtracted at water's own chemical potential. The solute's conformation isn't searched again among the waters, so it may keep an inner hydrogen bond that they would really open. A free ligand, or an ion with only water's ligands, usually has the mean of two or three independent searches. Any CCSD(T) value with outer waters is ωB97M-V's, plus what CCSD(T) changes in the reaction without them, in which each proton is for this counted as H₃O⁺ less H₂O. There is none if a species has another form among the waters.", "free_energies": "All methods share the terms for nuclear motion: a rigid rotor with B3LYP-D4's unscaled harmonic vibrations, from differences of its forces, with Grimme's free-rotor entropy for modes under about 100 cm⁻¹. Small imaginary wavenumbers, which waters' nearly free turns often give, count as real. The terms include the spin's multiplicity and the symmetry number, which for a complex and its clusters is that of its donors on the nearest ideal polyhedron, halved if it's chiral and its ligand isn't. A linear complex has the whole molecule's, if that is larger. Other forms, conformers and orbital degeneracy aren't counted. Solutes are at 1 mol/L, and water is the pure liquid.", "stand_ins": "So it searched again, with a closed-shell element standing in for the centre, for the forms and outer waters of [Cu(SO₄)₂(H₂O)₄]²⁻. DFT relaxed both results with the real element, and the second was taken if it was clearly lower or a new form.", "energies": "Final energies are single points by PySCF, in the def2-TZVPD basis with density fitting, in SMD's continuum of water at 25 °C, with SMD18's radii for Br and I and at least 2 Å for each metal. Elements past Kr have def2's scalar-relativistic core potentials, and there is no other relativity, no spin–orbit coupling and no counterpoise correction. The second continuum is C-PCM, with 1.2 times the van der Waals radii (1.32 Å for H, and at least 2.4 Å for metals) and no surface tensions. The values in a vacuum are on the same structures. There most ions with two or more negative charges don't bind their last electrons, which only the basis holds in. Open shells are unrestricted. Several fillings of the centre's open shell were tried where its levels lie close.", "water": "With outer waters, a water molecule's chemical potential is the step from (H₂O)₁₂ to (H₂O)₁₃, by the means of about 16 searches of each. Without them, it's that of one molecule in the continuum, at 55.34 mol/L.", "properties": "Charges, spins and Wiberg's bond orders are of ωB97M-V's orbitals in SMD, in intrinsic atomic orbitals that are built on the free atoms' Hartree–Fock orbitals. The frontier levels are that calculation's too, where the lowest empty one is often a diffuse state, and the dipole is about the centre of mass.", "tests": "Of 464 species that were searched again with twice the starts, 13 came out over 14 kJ/mol lower with outer waters, which is 2.5 powers of ten in a constant, and 13 as much higher. The largest fall was 25 kJ/mol. Of 925 searches of outer waters on ions that had several, 1 ended over 25 kJ/mol above their middle one, or the lower of two. Such a stray is left out, but wouldn't be noticed in a complex with a ligand, which nearly always has only one. In 189 reactions with no outer waters, ωB97M-V/def2-QZVPPD was 2.9 kJ/mol from the main method on average (4.2% of their free energies' mean size). In 189 reactions with no outer waters, ωB97M-V by Psi4 was 0.9 kJ/mol from the main method on average (1.3% of their free energies' mean size).", "runs": "The runs below include those on rival forms, whose warnings needn't apply to the forms that are used."}, "results": [{"model": "with 12 outer waters", "equation": "[Cu(SO₄)(H₂O)₅] + SO₄²⁻ ⇌ [Cu(SO₄)₂(H₂O)₄]²⁻ + H₂O", "known_error": "Against 553 binding constants that were measured, or follow from measured constants, ωB97M-V's values with 12 outer waters were 2.5 powers of ten off on average (50% of their mean size), with a mean error of +1.8. The other methods' average misses were: PBE0-D3(BJ) 3.3, r²SCAN-D4 2.9, CCSD(T) 2.5 (on 131). Between like-charged cases that differ only in the ion or the ligand, the 2741 changes were off by 67% of their measured mean size, and 92% of the 1754 of a power of ten or more had the right sign. Within one oxidation state, the 2708 changes were off by 67% of their measured mean size, and 92% of the 1736 of a power of ten or more had the right sign. The check of ωB97M-V, whose marks were 2 powers of ten, 50% and 85%, was missed. For the 270 with a ligand that we class, like this one, as binding by one donor, the mean error was +0.3, with a standard deviation of 1.9. For the 9 with this case's charges, the mean error was +1.2, with a standard deviation of 2.5. For the 59 with this ion, the mean error was +2.8, with a standard deviation of 2.0. For the 24 with this ligand, the mean error was +0.9, with a standard deviation of 1.7.", "scatter": "Independent searches of one solute's outer waters scatter by about 6 kJ/mol, which here is a standard deviation of about 1.5 in the value.", "log₁₀ K of binding": {"ωB97M-V": 0.8, "PBE0-D3(BJ)": 2.5, "r²SCAN-D4": 2.1}, "agreement": "The 3 methods agree in sign, and span 1.7. They share the structures and the model of the water, whose errors aren't in that spread."}, {"model": "with no outer waters", "equation": "[Cu(SO₄)(H₂O)₅] + SO₄²⁻ ⇌ [Cu(SO₄)₂(H₂O)₄]²⁻ + H₂O", "known_error": "Against 553 binding constants that were measured, or follow from measured constants, ωB97M-V's values with no outer waters were 9.3 powers of ten off on average (185% of their mean size), with a mean error of +9.3. The other methods' average misses were: PBE0-D3(BJ) 10.0, r²SCAN-D4 10.1, LC-ωPBE-D3(BJ) 10.4, CCSD(T) 9.1 (on 188). Between like-charged cases that differ only in the ion or the ligand, the 2741 changes were off by 121% of their measured mean size, and 93% of the 1754 of a power of ten or more had the right sign. Within one oxidation state, the 2708 changes were off by 120% of their measured mean size, and 93% of the 1736 of a power of ten or more had the right sign. The check of ωB97M-V, whose marks were 2 powers of ten, 50% and 85%, was missed. For the 270 with a ligand that we class, like this one, as binding by one donor, the mean error was +6.9, with a standard deviation of 5.1. For the 9 with this case's charges, the mean error was +9.2, with a standard deviation of 4.6. For the 59 with this ion, the mean error was +9.6, with a standard deviation of 5.4. For the 24 with this ligand, the mean error was +8.6, with a standard deviation of 3.5.", "log₁₀ K of binding": {"ωB97M-V": 8.2, "PBE0-D3(BJ)": 9.1, "r²SCAN-D4": 9.9, "LC-ωPBE-D3(BJ)": 8.4}, "agreement": "The 4 methods agree in sign, and span 1.7, or 21% of ωB97M-V's value. They share the structures and the model of the water, whose errors aren't in that spread.", "in_another_continuum": {"ωB97M-V in C-PCM": 13.0}}], "free_energy's_parts_kJ_per_mol": {"ωB97M-V energy in a vacuum": -568.5, "ωB97M-V SMD solvation": 497.1, "B3LYP-D4 nuclear motion, with spin and symmetry": 24.4, "total with no outer waters": -47.0, "ωB97M-V change to the model with outer waters": 42.7, "total with 12 outer waters": -4.3}, "species": [{"species": "[Cu(SO₄)(H₂O)₅]", "spin": "doublet", "spins_tried": ["doublet"], "ωB97M-V_⟨S²⟩": 0.751, "coordination_number": 6, "shape": "octahedral", "opposite_each_other": ["H₂O and H₂O", "H₂O and H₂O", "H₂O and sulfuryl O of SO₄"], "bonds_to_the_centre": [{"donor": "sulfuryl O of SO₄", "B3LYP-D4_lengths_Å": [1.966], "ωB97M-V_bond_orders": [0.24]}, {"donor": "H₂O", "B3LYP-D4_lengths_Å": [2.033, 2.036, 2.055, 2.346, 2.373], "ωB97M-V_bond_orders": [0.18, 0.16, 0.16, 0.07, 0.07]}], "ωB97M-V_charges_e": {"Cu": 1.45, "SO₄": -1.66, "H₂O, on average": 0.04}, "ωB97M-V_spin_on_the_centre": 0.79, "most_positive_proton": {"on": "O", "ωB97M-V_charge_e": 0.439, "B3LYP-D4_bond_length_Å": 0.972}, "ωB97M-V_levels_eV": {"highest filled": -9.974, "lowest empty": -0.753}, "ωB97M-V_dipole_D": 27.13, "ωB97M-V_SMD_solvation_energy_kJ_per_mol": -327.4, "B3LYP-D4_zero_point_energy_kJ_per_mol": 367.9, "symmetry_number": 4, "searched": {"relaxations by the learned potential": 660, "constitutions ranked by DFT": 68, "forms that DFT began to relax": 9}, "other_forms": [{"form": "[Cu(SO₄)(H₂O)₄]", "spin": "doublet", "shape": "square pyramidal", "donors": {"sulfuryl O of SO₄": 1, "H₂O": 4}, "free_energy_above_it_with_no_outer_waters_kJ_per_mol": {"ωB97M-V": -3.0, "PBE0-D3(BJ)": -6.2, "r²SCAN-D4": -4.0, "LC-ωPBE-D3(BJ)": -9.0}}, {"form": "[Cu(SO₄)(H₂O)₃]", "spin": "doublet", "shape": "square pyramidal", "donors": {"sulfuryl O of SO₄": 2, "H₂O": 3}, "free_energy_above_it_with_no_outer_waters_kJ_per_mol": {"ωB97M-V": -1.3, "PBE0-D3(BJ)": -3.1, "r²SCAN-D4": -1.9, "LC-ωPBE-D3(BJ)": -10.9}}], "forms_compared_with_outer_waters": {"about": "Each is from its own search, and as DFT left it. Their free energies are by ωB97M-V and the learned potential's vibrations, and are unsure by about 10 kJ/mol. ", "forms": [{"form": "[Cu(SO₄)(H₂O)₅]", "spin": "doublet", "shape": "octahedral", "donors": {"sulfuryl O of SO₄": 1, "H₂O": 5}, "free_energy_kJ_per_mol": 0}, {"form": "[Cu(SO₄)(H₂O)₄]", "spin": "doublet", "shape": "square pyramidal", "donors": {"sulfuryl O of SO₄": 1, "H₂O": 4}, "free_energy_kJ_per_mol": 8}]}, "its_clusters_with_outer_waters": [{"hydrogen_bonds_given_to_the_outer_waters": 8, "hydrogen_bonds_taken_from_them": 6, "ωB97M-V_charge_on_them_e": 0.2, "B3LYP-D4_bonds_to_the_centre_Å": {"sulfuryl O of SO₄": [1.983], "H₂O": [1.996, 2.007, 2.042, 2.378, 2.573]}, "ωB97M-V_chemical_potential_less_that_with_no_outer_waters_kJ_per_mol": -24.1}]}, {"species": "SO₄²⁻", "spin": "singlet", "ωB97M-V_most_negative_donor's_charge_e": -1.14, "ωB97M-V_levels_eV": {"highest filled": -9.054, "lowest empty": 1.174}, "ωB97M-V_dipole_D": 0.01, "ωB97M-V_SMD_solvation_energy_kJ_per_mol": -984.4, "B3LYP-D4_zero_point_energy_kJ_per_mol": 39.5, "symmetry_number": 12, "searched": {"relaxations by the learned potential": 176, "constitutions ranked by DFT": 1, "forms that DFT began to relax": 1}, "its_clusters_with_outer_waters": [{"hydrogen_bonds_given_to_the_outer_waters": 0, "hydrogen_bonds_taken_from_them": 10, "ωB97M-V_charge_on_them_e": -0.57, "ωB97M-V_chemical_potential_less_that_with_no_outer_waters_kJ_per_mol": -30.4}, {"hydrogen_bonds_given_to_the_outer_waters": 0, "hydrogen_bonds_taken_from_them": 9, "ωB97M-V_charge_on_them_e": -0.55, "ωB97M-V_chemical_potential_less_that_with_no_outer_waters_kJ_per_mol": -24.2}, {"hydrogen_bonds_given_to_the_outer_waters": 0, "hydrogen_bonds_taken_from_them": 10, "ωB97M-V_charge_on_them_e": -0.57, "ωB97M-V_chemical_potential_less_that_with_no_outer_waters_kJ_per_mol": -30.1}]}, {"species": "[Cu(SO₄)₂(H₂O)₄]²⁻", "spin": "doublet", "spins_tried": ["doublet"], "ωB97M-V_⟨S²⟩": 0.752, "coordination_number": 6, "shape": "octahedral", "opposite_each_other": ["H₂O and H₂O", "H₂O and H₂O", "sulfuryl O of SO₄ and sulfuryl O of SO₄"], "bonds_to_the_centre": [{"donor": "sulfuryl O of SO₄", "B3LYP-D4_lengths_Å": [1.983, 1.983], "ωB97M-V_bond_orders": [0.22, 0.22]}, {"donor": "H₂O", "B3LYP-D4_lengths_Å": [2.051, 2.051, 2.418, 2.418], "ωB97M-V_bond_orders": [0.17, 0.17, 0.06, 0.06]}], "ωB97M-V_charges_e": {"Cu": 1.42, "SO₄, on average": -1.68, "H₂O, on average": -0.01}, "ωB97M-V_spin_on_the_centre": 0.78, "most_positive_proton": {"on": "O", "ωB97M-V_charge_e": 0.425, "B3LYP-D4_bond_length_Å": 0.97}, "ωB97M-V_levels_eV": {"highest filled": -9.853, "lowest empty": -0.431}, "ωB97M-V_dipole_D": 0.05, "ωB97M-V_SMD_solvation_energy_kJ_per_mol": -783.8, "B3LYP-D4_zero_point_energy_kJ_per_mol": 351.3, "symmetry_number": 8, "searched": {"relaxations by the learned potential": 1848, "constitutions ranked by DFT": 148, "forms that DFT began to relax": 30}, "other_forms": [{"form": "[Cu(SO₄)₂(H₂O)₃]²⁻", "spin": "doublet", "shape": "square pyramidal", "donors": {"sulfuryl O of SO₄": 2, "H₂O": 3}, "free_energy_above_it_with_no_outer_waters_kJ_per_mol": {"ωB97M-V": -5.1, "PBE0-D3(BJ)": -8.4, "r²SCAN-D4": -6.6, "LC-ωPBE-D3(BJ)": -11.0}}, {"form": "[Cu(SO₄)₂(H₂O)₂]²⁻", "spin": "doublet", "shape": "square pyramidal", "donors": {"sulfuryl O of SO₄": 3, "H₂O": 2}, "free_energy_above_it_with_no_outer_waters_kJ_per_mol": {"ωB97M-V": -7.3, "PBE0-D3(BJ)": -9.3, "r²SCAN-D4": -8.1, "LC-ωPBE-D3(BJ)": -16.0}}], "B3LYP-D4_harmonic_wavenumbers_cm⁻¹": "1 27 53 58 84 106 108 114 132 140 158 171 179 195 197 202 252 259 282 302 308 310 361 402 407 416 421 439 443 460 468 570 571 592 596 607 616 630 641 777 779 920 929 957 960 984 992 1062 1063 1139 1139 1583 1584 1594 1595 3173 3175 3410 3411 3792 3794 3817 3817", "B3LYP-D4_atoms_Å": "Cu 0.000 0.000 0.000; O 0.304 0.417 -1.915; S -0.437 1.471 -2.727; O -1.869 1.091 -2.787; O -0.287 2.773 -2.019; O 0.165 1.517 -4.061; O -0.306 -0.420 1.914; S 0.446 -1.464 2.729; O 1.872 -1.063 2.797; O 0.318 -2.767 2.019; O -0.163 -1.518 4.060; O 0.040 1.995 0.476; O -2.398 0.125 -0.292; O -0.037 -1.995 -0.474; O 2.398 -0.120 0.292; H -0.116 2.471 -0.388; H -2.381 0.429 -1.231; H 2.722 0.793 0.316; H 0.130 -2.469 0.389; H 2.383 -0.414 1.234; H -0.694 2.239 1.063; H -2.721 -0.787 -0.327; H 0.691 -2.237 -1.068", "forms_compared_with_outer_waters": {"about": "Each is from its own search, and as DFT left it. Their free energies are by ωB97M-V and the learned potential's vibrations, and are unsure by about 10 kJ/mol. ", "forms": [{"form": "[Cu(SO₄)₂(H₂O)₄]²⁻", "spin": "doublet", "shape": "octahedral", "donors": {"sulfuryl O of SO₄": 2, "H₂O": 4}, "free_energy_kJ_per_mol": 0}, {"form": "[Cu(SO₄)₂(H₂O)₃]²⁻", "spin": "doublet", "shape": "square pyramidal", "donors": {"sulfuryl O of SO₄": 2, "H₂O": 3}, "free_energy_kJ_per_mol": 9}]}, "its_clusters_with_outer_waters": [{"hydrogen_bonds_given_to_the_outer_waters": 4, "hydrogen_bonds_taken_from_them": 10, "ωB97M-V_charge_on_them_e": -0.22, "B3LYP-D4_bonds_to_the_centre_Å": {"sulfuryl O of SO₄": [1.99, 2.003], "H₂O": [2.014, 2.037, 2.395, 2.513]}, "ωB97M-V_chemical_potential_less_that_with_no_outer_waters_kJ_per_mol": -18.7}], "the_first_cluster's_B3LYP-D4_atoms_Å": "Cu 0.000 0.000 0.000; O 0.140 0.630 -1.882; S -0.443 1.878 -2.500; O -1.921 1.732 -2.532; O -0.069 3.044 -1.656; O 0.111 1.997 -3.856; O -0.030 -0.716 1.870; S 1.123 -1.471 2.520; O 2.317 -0.591 2.526; O 1.381 -2.683 1.703; O 0.711 -1.808 3.886; O -0.312 1.858 0.774; O -2.477 -0.027 -0.423; O 0.114 -1.909 -0.631; O 2.368 0.357 -0.050; H -0.234 2.500 0.027; H -2.423 0.599 -1.178; H 2.509 1.321 -0.233; H 0.610 -2.404 0.058; H 2.597 0.189 0.886; H -1.256 1.924 1.111; H -2.734 -0.883 -0.839; H 0.588 -2.049 -1.496; O -2.120 0.022 3.588; H -1.470 -0.360 2.958; H -1.535 0.392 4.283; O 2.615 2.983 -0.721; H 2.655 3.455 0.144; H 1.706 3.119 -1.061; O 1.397 2.039 2.981; H 1.871 1.187 2.869; H 0.745 2.025 2.244; O 0.109 0.741 5.199; H 0.399 -0.153 4.926; H 0.514 1.329 4.526; O -2.831 1.774 1.615; H -2.981 1.091 0.924; H -2.665 1.237 2.430; O 3.734 -3.347 0.437; H 2.937 -3.084 0.953; H 4.477 -3.228 1.047; O 0.219 -0.669 -4.888; H 0.304 0.263 -4.596; H 0.707 -1.190 -4.211; O -3.028 -2.282 -1.927; H -3.962 -2.528 -2.004; H -2.829 -1.766 -2.750; O 3.659 -1.468 -1.607; H 3.771 -2.175 -0.928; H 3.237 -0.736 -1.091; O -2.450 -0.655 -4.043; H -1.538 -0.784 -4.398; H -2.386 0.195 -3.558; O 1.465 -2.230 -2.927; H 2.346 -1.972 -2.526; H 1.563 -3.154 -3.201; O 2.876 4.049 1.819; H 2.412 4.879 2.004; H 2.371 3.357 2.316"}], "run_times": ["a search by a learned potential (OrbMol-v2, with a cheap continuum), with single points by B3LYP-D4 in C-PCM water in PySCF, 2 runs (21 to 23 atoms): 499 to 565 s each on 16 vCPUs (Intel Xeon).", "relaxation of the likeliest forms by B3LYP-D4 in C-PCM water, in PySCF, 6 runs (20 to 23 atoms): 360 to 2,593 s each on 16 vCPUs (AMD EPYC, Intel Xeon).", "a search by a learned potential (OrbMol-v2, with a cheap continuum), with single points and forces by B3LYP-D4 in C-PCM water in PySCF, 4 runs (20 to 23 atoms): 398 to 944 s each on 16 vCPUs (AMD EPYC).", "a search by a learned potential (OrbMol-v2, with a cheap continuum), with single points by B3LYP-D4 in C-PCM water in PySCF, 2 runs (3 to 5 atoms): 18 to 42 s each on 8 vCPUs (AMD EPYC).", "relaxation of the likeliest forms by B3LYP-D4 in C-PCM water, in PySCF, 2 runs (3 to 5 atoms): 17 to 28 s each on 4 vCPUs (AMD EPYC).", "vibrations by B3LYP-D4 in C-PCM water, in PySCF, 2 runs (3 to 5 atoms): 5 to 33 s each on 4 vCPUs (AMD EPYC).", "def2-TZVPD single points in PySCF, in four functionals in SMD water, and in ωB97M-V also in C-PCM and a vacuum, 8 runs (3 to 21 atoms): 11 to 1,309 s each on 4 vCPUs (AMD EPYC, Intel Xeon).", "vibrations by B3LYP-D4 in C-PCM water, in PySCF, 5 runs (15 to 21 atoms): 289 to 959 s each on 16 vCPUs (AMD EPYC, Intel Xeon).", "a search of outer waters by a learned potential (OrbMol-v2, with a cheap continuum), 7 runs (41 to 59 atoms): 584 to 1,288 s each on 32 vCPUs (AMD EPYC, Intel Xeon).", "relaxation with outer waters by B3LYP-D4 in C-PCM water, in PySCF, 6 runs (54 to 59 atoms): 1,423 to 3,926 s each on 32 vCPUs (AMD EPYC).", "def2-TZVPD single points in PySCF, in three functionals in SMD water, 4 runs (54 to 59 atoms): 1,307 to 1,992 s each on 32 vCPUs (AMD EPYC, Intel Xeon).", "vibrations with outer waters by B3LYP-D4 in C-PCM water, in PySCF, 13 runs (41 to 59 atoms): 1,433 to 3,412 s each on 32 vCPUs (AMD EPYC, Intel Xeon).", "relaxation with outer waters by B3LYP-D4 in C-PCM water, in PySCF, 3 runs (41 atoms): 546 to 850 s each on 16 vCPUs (AMD EPYC, Intel Xeon).", "def2-TZVPD single points in PySCF, in three functionals in SMD water, 3 runs (41 atoms): 486 to 652 s each on 16 vCPUs (AMD EPYC).", "a search by a learned potential (OrbMol-v2, with a cheap continuum and a closed-shell stand-in for the centre), with single points by B3LYP-D4 in C-PCM water in PySCF (23 atoms): 887 s on 16 vCPUs (AMD EPYC).", "a search by a learned potential (OrbMol-v2, with a cheap continuum and a closed-shell stand-in for the centre), with single points and forces by B3LYP-D4 in C-PCM water in PySCF, 2 runs (23 atoms): 828 to 1,223 s each on 16 vCPUs (AMD EPYC, Intel Xeon).", "def2-TZVPD single points in PySCF, in four functionals in SMD water, and in ωB97M-V also in C-PCM and a vacuum, 7 runs (20 to 23 atoms): 834 to 1,142 s each on 8 vCPUs (AMD EPYC, Intel Xeon).", "vibrations by B3LYP-D4 in C-PCM water, in PySCF (23 atoms): 860 s on 32 vCPUs (AMD EPYC).", "a search of outer waters by a learned potential (OrbMol-v2, with a cheap continuum), with a closed-shell stand-in for the centre, 2 runs (56 to 59 atoms): 779 to 1,695 s each on 32 vCPUs (AMD EPYC, Intel Xeon)."]}